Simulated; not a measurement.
{"formula": "LaYScTe3", "space_group": "P2_1/m", "property": "electric field gradients and quadrupole couplings", "method": {"name": "r²SCAN+rVV10", "program": "dft", "known_error": "In our tests on 74 crystals, none a known magnet or with a U, 83 quadrupole couplings lay typically 10% from the measured ones, but small ones can be far off, and in four salts with nearly degenerate d orbitals Fe's Mössbauer splittings were mostly 1.6 to 3 times too large."}, "notes": ["The gradients are for atoms at rest. Vzz is the tensor's principal value of largest size. A coupling is the size of eQVzz/h, for the isotope's tabulated quadrupole moment Q (Stone, IAEA, INDC(NDS)-0833, 2021). A site's number counts its element's sites in the structure's order.", "Spin–orbit coupling is left out, which can move the gradients at and beside Te. In our tests it moved some heavy elements' by next to nothing, and Bi's in Bi₂Se₃ by over half.", "The gradients are those of the magnetic state, whose order, uneven filling of the orbitals or slight distortion can give a site a gradient or an asymmetry that the structure's symmetry forbids. Where it makes a site's atoms differ, the largest is given. An NQR line leaves out the hyperfine field of that order, which would split it.", "The remaining notes are on the crystal's structure and ground state.", "r²SCAN+rVV10 can give a metal moments that are too large, or that the real one lacks, and can choose the wrong order."], "caution": "Some of these results are doubtful; see the notes after them.", "values": {"sites": {"La": {"Vzz_1e21_V_per_m2": 6.66, "asymmetry": 0.22, "isotope": "139La", "quadrupole_coupling_size_MHz": 33.2, "highest_NQR_line_MHz": 7.07}, "Y": {"Vzz_1e21_V_per_m2": 1.11, "asymmetry": 0.02}, "Sc": {"Vzz_1e21_V_per_m2": 1.58, "asymmetry": 0.21, "Vzz_axis": "towards a neighbouring Te", "isotope": "45Sc", "quadrupole_coupling_size_MHz": 8.4, "highest_NQR_line_MHz": 1.79}, "Te1": {"Vzz_1e21_V_per_m2": 3.67, "asymmetry": 0.55}, "Te2": {"Vzz_1e21_V_per_m2": 4.32, "asymmetry": 0.74}, "Te3": {"Vzz_1e21_V_per_m2": 3.37, "asymmetry": 0.98}}}, "structure": {"cell": {"a": 8.792, "b": 4.355, "c": 9.965, "beta": 106.26}, "sites": [["La", "2e", 0.1893, 0.25, 0.2377], ["Y", "2e", 0.6774, 0.25, 0.1656], ["Sc", "2e", 0.0912, 0.25, 0.5919], ["Te", "2e", 0.0927, 0.25, 0.8822], ["Te", "2e", 0.57, 0.25, 0.8389], ["Te", "2e", 0.7351, 0.25, 0.4982]], "relaxed_in": "r²SCAN+rVV10", "starting_structure": "a calculated one from the Alexandria database"}, "ground_state": {"method": "r²SCAN+rVV10", "program": "dft", "energy_above_hull_meV_per_atom": 97, "magnetic_order": "ferromagnetic"}, "notes_on_the_results": {"notes": ["At La, Y, Te1, Te2 and Te3, a coarser mesh of k-points may change the gradient by up to a quarter, or by 0.04 × 10²¹ V/m² where it is small.", "Where the asymmetry is near 1, Vzz's sign and axis say little."]}, "run_times": {"this_property": ["r²SCAN+rVV10 single point with electric field gradients, 2 runs (12 atoms, spin-polarised): 71 s (240 k-points) and 3.8 min (540 k-points) on 16 vCPUs (Intel Xeon)."]}}